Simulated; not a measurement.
{"formula": "Mg4CuZn", "space_group": "I422", "property": "Bader charges", "method": {"name": "r²SCAN, with Bader's analysis of the density", "program": "our DFT code", "known_error": "In our tests on over 100 crystals, our DFT code's and VASP's mean charges of an element differed by 0.01 e in the median, and by about 0.3 e at most, in perchlorates, where our DFT code's match a calculation with all the electrons."}, "notes": ["A Bader charge is not an oxidation state: in a salt it's usually smaller, and in an alloy it also counts how the atoms share the space.", "Our own script averages the atoms' charges, and gives any maximum of the density on a bond between two like atoms of a non-metal or metalloid to those atoms.", "Electrons between the atoms, as in an electride, count as an atom's unless the density has a maximum there."], "values": {"mean_charges_e": {"Mg": 1.21, "Cu": -2.47, "Zn": -2.38}, "mean_basin_volumes_Å3": {"Mg": 10.2, "Cu": 34.9, "Zn": 35.5}}, "structure": {"cell": {"a": 6.561, "c": 5.162}, "sites": [["Mg", "8j", 0.3358, 0.8358, 0.25], ["Cu", "2a", 0, 0, 0], ["Zn", "2b", 0, 0, 0.5]], "relaxed_in": "r²SCAN", "starting_structure": "a calculated one from the Alexandria database"}, "ground_state": {"method": "r²SCAN", "program": "our DFT code", "energy_above_hull_meV_per_atom": 17, "magnetic_order": "none"}, "run_times": {"this_property": ["Our DFT code, r²SCAN single point with Bader charges (6 atoms, 768 k-points): 17 s on 4 vCPUs (AMD EPYC)."]}}